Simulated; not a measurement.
{"formula": "Ni3IrZn", "space_group": "P2_1/c", "property": "magnetic ground state among collinear orders", "method": {"name": "r²SCAN", "program": "dft", "known_error": "On metals of V to Ni other than oxides and halides in our tests, it told rightly whether a magnet has a net moment or is an antiferromagnet in 82 of 96, made strong magnets' net moments 14% too large on average, and gave moments to 13 of 22 that have no magnetic order. Its competing phases and elements may have used any of our builds. Put on one zero, their energies agreed within 0.13 meV per atom in nine of ten, but about one magnetic run in fifty ended in another state."}, "notes": ["The moments are spins alone, and a site's is that within a sphere whose radius is about 0.4 of its atom's shortest bond.", "A label such as Ni1 counts that element's sites, in the structure's order.", "The values with spin–orbit coupling rest on a further run, with no atom moved and the spins started along c. All the others leave it out.", "Moments that are too large can reverse the polarisation's sign, as they do in iron.", "In our tests r²SCAN made most magnetic metals' net moments too large, a few by over half. A weak moment can be several times too large, and even a large one may not be real."], "caution": "Some of these results are doubtful; see the notes after them.", "structure": {"cell": {"a": 5.698, "b": 7.228, "c": 8.066, "beta": 134.63}, "sites": [["Ni", "4e", 0.0093, 0.1256, 0.2544], ["Ni", "4e", 0.3988, 0.1236, 0.0459], ["Ni", "4e", 0.4008, 0.6241, 0.0499], ["Ir", "4e", 0.2003, 0.1244, 0.6549], ["Zn", "4e", 0.2027, 0.6248, 0.6566]], "relaxed_in": "r²SCAN", "starting_structure": "a calculated one from the Alexandria database"}, "values": {"magnetic_order": "ferromagnetic", "kind_of_order_is_decided_in_this_method": true, "net_moment_μB_per_formula_unit": 1.91, "magnetisation_T": 0.38, "site_moments_μB": {"Ni1": 0.45, "Ni2": 0.61, "Ni3": 0.58, "Ir": 0.41}, "spin_polarisation_at_fermi_level_percent": -30, "with_spin_orbit": {"sizes_of_spin_moments_μB": {"Ni": {"from": 0.42, "to": 0.56}, "Ir": 0.35}, "net_spin_moment_μB_per_formula_unit": 1.74}, "without_it_on_the_same_k_points": {"sizes_of_spin_moments_μB": {"Ni": {"from": 0.44, "to": 0.6}, "Ir": 0.39}, "net_spin_moment_μB_per_formula_unit": 1.85}, "list_of_orders": [{"order": "parallel spins", "energy_meV_per_magnetic_atom": 0}, {"order": "spins opposed in none of the Ni2–Ni2 pairs at 2.50 Å, none of the Ni3–Ni3 pairs at 2.53 Å, 1/3 of the Ir–Ni3 pairs at 2.56 Å, none of the Ni1–Ni3 pairs at 2.59 Å and all of the Ni2–Ni3 pairs at 2.59 Å (0.4 μB on Ni and 0.2 μB on Ir)", "energy_meV_per_magnetic_atom": 14.8}, {"order": "spins opposed in all of the Ni3–Ni3 pairs at 2.53 Å (0.4 μB on only 1/3 of the Ni and 0.1 μB on Ir)", "energy_meV_per_magnetic_atom": 17.2}]}, "ground_state": {"method": "r²SCAN", "program": "dft", "energy_above_hull_meV_per_atom": 22}, "notes_on_the_results": {"notes": ["By their coarse meshes of k-points, the list's energies can be several meV off.", "The polarisation is averaged over about 0.1 eV, and is negative since it favours the minority spin.", "This is the lowest state found from 47 collinear starts. The list's distances and energies, per Ni or Ir atom, are from rougher runs with fewer k-points, on the structure relaxed from parallel spins. With the two compared states relaxed and with the full k-points, the best other state lies 13.9 meV per Ni or Ir atom higher. The list leaves out further states, from +17.4 up."]}}